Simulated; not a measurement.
{"formula": "SrCa2Ga2Si2", "space_group": "Immm", "property": "optical response and colour of a metal", "method": {"name": "r²SCAN", "program": "dft", "known_error": "In our tests on 21 metals, its reflectance near 633 nm missed the measured one by 4 percentage points in the median, but by 19 to 28 in copper, TiN and AuAl₂, and in an earlier test by 38 in VN."}, "notes": ["The spectrum is that of independent particles, without local fields or spin–orbit coupling. The free electrons' damping isn't calculated, but taken as 0.1 eV. The transitions between bands are smeared by 0.1 eV, and their lifetimes, which would smooth peaks and dips, are left out.", "A reflectance is a flat surface's at normal incidence, and the colour is that of its mirror reflection in daylight. They and ε are means over polarisations. The film is free-standing and has that mean ε, and the sunlight is AM1.5G. The sphere is far smaller than the wavelength, and a value for a range is a mean over photon energy.", "The lowest plasmon is taken as the first energy at which ε₁ rises through zero with an ε₂ under 2, or under 5 if that zero is sharp. The strongest peak of energy loss can lie far higher."], "structure": {"cell": {"a": 4.087, "b": 4.614, "c": 18.236}, "sites": [["Sr", "2a", 0, 0, 0], ["Ca", "4j", 0.5, 0, 0.1853], ["Ga", "4i", 0, 0, 0.4319], ["Si", "4j", 0.5, 0, 0.3564]], "relaxed_in": "r²SCAN", "starting_structure": "a calculated one, made by putting other elements into a structure from the Materials Project or the Crystallography Open Database and relaxing it with the learned potential PET-OMat"}, "values": {"unscreened_plasma_energy_of_free_electrons_eV": 2.69, "least_unscreened_plasma_energy_over_polarisations_eV": 1.21, "polarisation_of_plasmon_and_onset": "along a", "lowest_plasmon_eV": 0.79, "interband_onset_eV": 0.71, "width_of_clear_window_above_plasmon_eV": 0.0, "reflectance_percent": {"450 nm": 42, "550 nm": 43, "633 nm": 41, "650 nm": 40}, "permittivity_at_633_nm": {"ε1": 13, "ε2": 12}, "interband_ε2": {"0.5 eV": 6.2, "0.75 eV": 8.3, "1 eV": 9.7, "1.25 eV": 10, "1.5 eV": 7.9, "2 eV": 13, "3 eV": 14, "5 eV": 7.1}, "colour_CIELAB": {"L*": 71, "a*": -1, "b*": 0, "C*": 2}, "sunlight_absorbed_by_an_opaque_piece_percent": 59, "daylight_through_a_10_nm_film_percent": 29, "width_of_hyperbolic_range_eV": 0.41, "absorption_of_a_small_sphere_in_water_um2_per_um3": {"400 to 700 nm": 12, "700 to 1350 nm": 5.8}, "mean_interband_ε2_from_800_to_2500_nm": 8.8}, "ground_state": {"method": "r²SCAN", "program": "dft", "energy_above_hull_meV_per_atom": 0, "magnetic_order": "none"}, "notes_on_the_results": {"notes": ["The free electrons' plasma energy is 2.69 eV (3.4 along a, 3.0 along b and 1.2 along c). The plasmon is given for light polarised along a, where the crystal conducts best. With the transitions between bands, the lowest plasmon lies at 0.79 eV, where that polarisation's ε₁ rises through zero and ε₂, with the free electrons' part, is 3.6. With such a loss a zero counts only if its width is under a fifth of its energy, and this one's width is 0.14 eV, which depends on the assumed damping. By axis, the lowest plasmons are: 0.79 eV along a, none under 8 eV (a zero at 1.09 eV is too damped) along b and none under 8 eV (a zero at 0.22 eV is too damped) along c.", "Up to 8 eV, the mean ε₂ of the transitions between bands has local peaks of 11 at 1.2 eV and 16 at 2.4 eV. For light polarised along a, the ε₂ of the transitions between bands first reaches 1 at 0.71 eV. It is over 1 at the plasmon, so no clear window, in which it would stay under 1, opens there.", "At 633 nm, by axis, ε is 15 + 17i along a, 11 + 6.3i along b and 12 + 14i along c. Depending on the polarisation, it reflects 46% along a, 33% along b and 43% along c, a contrast of 13 points.", "Between 0.5 and 5 eV, a small sphere of it in water absorbs with its most prominent peak at 1.00 eV, where its cross-section for each volume is 9.0 μm² per μm³ and ε is −2.2 + 4.3i for the polarisation that absorbs most. By 5 eV that cross-section has risen further, to 73. The sphere's plasmon needs ε₁ near −3.5 and a small ε₂.", "From 0.3 eV, the lowest energy that is looked at, to 0.71 eV the crystal is hyperbolic: ε₁ is negative for one polarisation and positive for another, and in both larger in size than ε₂. The loss matters least at 0.44 eV, where ε is −40 + 13i along a, −22 + 24i along b and 20 + 2.5i along c. Its upper end is set by the negative ε₁, and just beyond it ε is −11 + 12i along b."]}, "run_times": {"this_property": ["r²SCAN single point with independent-particle optics (7 atoms, 392 k-points, 196-point k-mesh for the optics, 97 bands, k·p interpolation between the k-points): 74 s on 4 vCPUs (AMD EPYC)."]}}